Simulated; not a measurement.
{"property": "formation energy and charge levels of a defect in a 2D semiconductor or insulator", "host": "monolayer InSe (GaSe type)", "formula": "InSe", "defect": "an interstitial of Mn inside the layer", "symbol": "Mn_i", "series": ["Interstitials in monolayer InSe, with what is put in changing", "Monolayers with Mn as an interstitial, with the host changing"], "method": "Plane-wave PAW DFT in our DFT code, on a free-standing monolayer that repeats only in its plane, with no symmetry and no vibrations. r²SCAN+rVV10 made 116 rough relaxations in a cell of 36 sites at one k-point, from different sites, remade bonds, random moves and net spins, and from the lowest neutral shapes among 120 relaxations in a learned potential. The search had no starts from the learned potential PET-MAD. In 3,051 other cases its starts gave a neutral form over 0.1 eV (4% of a typical gap) below the other first starts' in 1.0%, and such a form of another defect in 2.4%. That test covered only neutral states. r²SCAN+rVV10 relaxed the lowest few at each charge in the main cell of 144 sites at Γ, and HSE06, which has no dispersion here, relaxed the lowest few of those, and each charge's shape at the next. r²SCAN+rVV10 also tried HSE06's lowest. rev-vdW-DF2 relaxed only r²SCAN+rVV10's lowest, or failing that HSE06's. Each of these three functionals has its own lattice, which is held. Forces were brought under 0.025 eV/Å. The charges from −2 to +2 were tried. The screened hybrid is a single point on HSE06's structure. It is r²SCAN with a share of exact exchange that follows the sheet's calculated screening, from 14% at short range to 100% at long range. Spin–orbit coupling is only in the values that name it, which are single points with any moment along the normal. Each listed charge's lowest state in the main cell was tested by our DFT code's search for lower electronic states. A charged cell is corrected to a lone defect by our own form of the dielectric-slab correction (after Komsa and others, Phys. Rev. X 4, 031044), with r²SCAN+rVV10's static polarisabilities and the far atoms' potentials.", "lab_check_and_known_error": "This kind missed its lab check for levels, sites and ionisation energies, and passed it for the type of doping. The levels were measured by tunnelling in Mo and W dichalcogenides on substrates, while these sheets are free, and are themselves uncertain by 0.1 to 0.35 eV. With spin–orbit shifts added, HSE06's one-electron levels missed 21 measured depths by 0.30 eV on average (14% of the gap, against a mark of 10%), mostly by being shallower, and ordered 87% of clearly different pairs rightly. Its charge transition levels missed 12 by 0.29 eV (15%), the screened hybrid's by 0.27 (14%), and both ordered only 55% rightly. HSE06 had the measured type of doping in 24 of 26 cases, and the site, shape or spin in 10 of 14, some of them measured on thicker crystals, and two hosts' ionisation energies missed by 3% on average. Before doubtful measurements were set aside those were 25 of 29, 10 of 15 and, for three hosts, 6%. No formation energy was checked against a measurement. In r²SCAN+rVV10, and mostly in Mo and W dichalcogenides, a cell about twice as large moved formation energies and levels by 0.02 eV on average (under 1% of the mean energy or gap), though a shallow carrier's can move by 0.2. In that functional VASP repeated 49 formation energies to 0.02 eV on average (0.7% of their mean size), and 99 levels to under 0.01 eV (0.3% of the gap). In 59 cases from across this kind, a search with three times the starts found an HSE06 state that was over 0.1 eV lower (4% of a typical gap) at 10 of 195 charges, by up to 0.85 eV, though at none in a Mo or W dichalcogenide.", "definitions": "A defect counts as named while its guests stay near their sites and no other atom leaves its own by most of a bond. Other defects of the same atoms, such as swaps, weren't searched in full. Charge transition levels are thermodynamic, between the lowest shapes and spins found at each charge, and include the weakly screened energy of charging a sheet in vacuum. Of the band gaps, only the screened hybrid's and G₀W₀'s have that energy too, so a level just beyond another method's edge (a negative depth) can be inside a free sheet's gap. The screened hybrid's depths can be a few tenths of an eV too large, as its gap is mostly wider than G₀W₀'s and lacks spin–orbit coupling. A substrate or a dielectric would narrow the gap, and make donors and acceptors shallower. A carrier spreads over the cell if its mean weight on the outer half of the atoms is over 60% of that on all. A charge that is only such a carrier isn't counted, and a method that doesn't hold a charge has no value for its levels. A defect that is positive at mid-gap acts as a donor, and one that is negative as an acceptor, while a neutral one may still be a deep trap. There two charges are given where a level lies within 0.1 eV, and a neutral defect's spread carrier counts as given up. The screening length is 2π times the in-plane polarisability. One-electron levels are Kohn–Sham eigenvalues above that method's valence band, aligned by the far atoms with no charge correction. They're among the ten bands on either side of the last filled one, less those that spread over the cell. Without spin or spin–orbit coupling each holds two electrons. HSE06's solid reservoirs have r²SCAN+rVV10's cells, which are scaled to its own minimum unless they hold layers, chains or molecules. In a limit that is rich in one of the host's elements, the monolayer sets the other's, and no further compound is considered. A method in which the monolayer is unstable against its elements has no such limits. Heights count from the bent sheet, and nearest atoms are in Å from the defect's middle, with z along the normal. Moments are Hirshfeld's. A small v is a vacancy.", "notes": ["The functionals differ over magnetic metals, and HSE06 suits them least, so formation energies from metallic Mn are less sure, though the levels don't rest on that. In HSE06, r²SCAN+rVV10 and rev-vdW-DF2 that metal has 4.0, 2.8 and 0.5 μB, and a cohesion of 2.3, 3.3 and 4.0 eV an atom.", "In HSE06 and r²SCAN+rVV10 neutral Mn_i is metastable, since the same atoms are lower as another defect, which is described at the end. No barrier between them was calculated, and no other neutral value is of that form.", "Mn_i(0) is counted, in r²SCAN+rVV10 and the runs that start from it, with a net spin of 3 μB and another shape. There: One Mn lies 0.22 Å from the sheet's middle plane, in line with a site of Se along the normal, with 2 Se at 2.35 and 2.47 Å and 6 In at 2.73, 2.84 (×2), 3.00 (×2) and 3.14 Å.", "Mn_i(0) has another spin within 0.05 eV in HSE06, so its spin is undecided.", "At the charge -2, HSE06 didn't hold a further electron at the defect."], "host_values": {"lattice_constants_Å": {"HSE06": [4.039], "r²SCAN+rVV10": [4.007], "rev-vdW-DF2": [4.049]}, "bonds_in_HSE06_Å": {"In–Se": [2.65], "In–In": [2.8]}, "band_gap_eV": {"HSE06": 2.27, "screened hybrid": 3.18, "r²SCAN+rVV10": 2.07, "rev-vdW-DF2": 1.46, "r²SCAN+rVV10 with spin–orbit coupling": 2.05, "G₀W₀ from r²SCAN, on HSE06's structure": 3.02}, "valence_band_from_the_vacuum_eV": {"HSE06": -6.43, "screened hybrid": -6.95, "r²SCAN+rVV10": -6.27, "rev-vdW-DF2": -6.16, "r²SCAN+rVV10 with spin–orbit coupling": -6.24}, "static_screening_length_in_r²SCAN+rVV10_Å": 40.1, "carriers_trapped_by_the_perfect_sheet": {"about": "In the same cells and methods, the sheet with no defect was searched for a pair of holes or of electrons that traps itself, from joined atoms and broken bonds, and in HSE06 for a single carrier, from a few distortions. A positive depth means that they are lower trapped than in the band, and a negative one that the state is metastable. No barrier to trapping was calculated, and none of this was checked against a measurement.", "states": [{"carriers": "a hole", "structure_in_HSE06": "No bond is made or broken. The largest moment is 0.09 μB, on Se.", "transition": "(+1/0)", "above_the_valence_band_eV": {"HSE06": -0.24, "screened hybrid": 0.2}}, {"carriers": "two holes", "structure_in_HSE06": "One In lies 1.09 Å outwards from a site of In, with 3 Se at 2.52 Å. One In lies 1.09 Å outwards from a site of In, with 3 Se at 2.52 Å. Those two sites are 2.80 Å apart, one above the other.", "transition": "(+2/0)", "above_the_valence_band_eV": {"HSE06": -0.41, "screened hybrid": -0.05, "r²SCAN+rVV10": -0.74}}]}, "formation_energy_eV_per_formula_unit": {"HSE06": -1.29, "r²SCAN+rVV10": -1.2, "rev-vdW-DF2": -0.89}}, "formation_energy_when_neutral_eV": {"caution": "Some of these results are doubtful; see the notes after them.", "from α-Mn": {"HSE06": 2.02, "r²SCAN+rVV10": 1.98, "rev-vdW-DF2": 2.37}, "notes_on_the_results": {"caution": ["At the charge 0, r²SCAN+rVV10 has another shape or spin than HSE06, and rev-vdW-DF2 starts from that. At the charge 0 the same atoms were 2.1 eV lower as another defect, in HSE06, which isn't counted."]}}, "energy_released_as_the_free_neutral_atom_joins_the_sheet_eV": {"HSE06": 0.23, "r²SCAN+rVV10": 1.35, "rev-vdW-DF2": 1.64}, "charge_with_the_Fermi_level_at_mid_gap": {"HSE06": "+1", "screened hybrid": "+1", "r²SCAN+rVV10": "+1", "rev-vdW-DF2": "+1"}, "charges_stable_within_the_gap": {"HSE06": [2, 1, 0], "screened hybrid": [2, 1, 0, -1]}, "charge_transition_levels": [{"transition": "(+2/+1)", "from_the_vacuum_eV": {"HSE06": -5.96, "screened hybrid": -5.99, "r²SCAN+rVV10": -6.08, "rev-vdW-DF2": -6.26, "r²SCAN+rVV10 with spin–orbit coupling": -6.08}, "above_the_valence_band_eV": {"HSE06": 0.48, "screened hybrid": 0.95, "r²SCAN+rVV10": 0.19, "rev-vdW-DF2": -0.1, "r²SCAN+rVV10 with spin–orbit coupling": 0.16}, "below_the_conduction_band_eV": {"HSE06": 1.79, "screened hybrid": 2.23, "r²SCAN+rVV10": 1.88, "rev-vdW-DF2": 1.56, "r²SCAN+rVV10 with spin–orbit coupling": 1.89}}, {"transition": "(+1/0)", "caution": "Some of these results are doubtful; see the notes after them.", "from_the_vacuum_eV": {"HSE06": -4.63, "screened hybrid": -4.69, "r²SCAN+rVV10": -4.97, "rev-vdW-DF2": -5.22, "r²SCAN+rVV10 with spin–orbit coupling": -4.96}, "above_the_valence_band_eV": {"HSE06": 1.81, "screened hybrid": 2.25, "r²SCAN+rVV10": 1.3, "rev-vdW-DF2": 0.94, "r²SCAN+rVV10 with spin–orbit coupling": 1.28}, "below_the_conduction_band_eV": {"HSE06": 0.46, "screened hybrid": 0.93, "r²SCAN+rVV10": 0.77, "rev-vdW-DF2": 0.52, "r²SCAN+rVV10 with spin–orbit coupling": 0.77}, "notes_on_the_results": {"caution": ["At the charge 0, r²SCAN+rVV10 has another shape or spin than HSE06, and rev-vdW-DF2 starts from that. At the charge 0 the same atoms were 2.1 eV lower as another defect, in HSE06, which isn't counted."]}}, {"transition": "(0/-1)", "caution": "Some of these results are doubtful; see the notes after them.", "from_the_vacuum_eV": {"HSE06": -3.94, "screened hybrid": -3.95, "r²SCAN+rVV10": -3.78, "r²SCAN+rVV10 with spin–orbit coupling": -3.77}, "above_the_valence_band_eV": {"HSE06": 2.49, "screened hybrid": 2.99, "r²SCAN+rVV10": 2.49, "r²SCAN+rVV10 with spin–orbit coupling": 2.47}, "below_the_conduction_band_eV": {"HSE06": -0.23, "screened hybrid": 0.19, "r²SCAN+rVV10": -0.42, "r²SCAN+rVV10 with spin–orbit coupling": -0.42}, "notes_on_the_results": {"caution": ["At the charge 0, r²SCAN+rVV10 has another shape or spin than HSE06, and rev-vdW-DF2 starts from that. At the charge -1 the carrier is lower when spread over the cell in r²SCAN+rVV10, where a higher state that holds it is counted. At the charge 0 the same atoms were 2.1 eV lower as another defect, in HSE06, which isn't counted. At the charge -1 the same atoms were 0.2 eV lower as another defect, in HSE06, which isn't counted."]}}], "agreement_of_the_methods": "HSE06, r²SCAN+rVV10 and rev-vdW-DF2 agree on the sign of the formation energy from the elements, and span 0.39 eV, or 16% of the largest. HSE06, screened hybrid, r²SCAN+rVV10 and rev-vdW-DF2 agree on its charge at mid-gap. From the vacuum, the 4 functionals' (+2/+1) levels span 0.30 eV, or 13% of HSE06's gap. From the vacuum, the 4 functionals' (+1/0) levels span 0.59 eV, or 26% of HSE06's gap. From the vacuum, the 3 functionals' (0/-1) levels span 0.17 eV, or 7% of HSE06's gap.", "states": [{"charge": 2, "method": "HSE06", "net_spin_μB": 5, "structure": "One Mn lies in the sheet's middle plane, in line with a site of Se along the normal, with 2 Se at 2.46 Å and 6 In at 2.98 Å.", "largest_moments_μB": ["Mn 4.35", "Se 0.07", "Se 0.07", "In 0.05", "In 0.05", "In 0.05", "In 0.05"], "Bader_charges_e": ["Mn +0.84"], "one_electron_levels_in_the_gap_eV": {"HSE06": ["2.09: up, empty, 57% on Se, 43% on In", "1.61: down, empty, 50% on In, 25% on Mn, 24% on Se", "2.00 (×2): down, empty, 52% on Mn, 31% on In, 17% on Se", "2.08: down, empty, 57% on Se, 43% on In"], "r²SCAN+rVV10 with spin–orbit coupling": ["1.12 (×2): empty", "1.15: empty", "1.54: empty", "1.62: empty", "1.85 (×2): empty"]}, "charge_correction_eV": 2.72, "nearest_atoms": ["Mn 0.00 0.00 0.01", "Se 0.00 0.00 2.46", "Se 0.00 0.00 -2.45", "In 2.25 1.30 1.46", "In 0.00 -2.60 -1.45", "In -2.25 1.30 1.46", "In -2.25 1.30 -1.45", "In 0.00 -2.60 1.46", "In 2.25 1.30 -1.45"]}, {"charge": 1, "method": "HSE06", "net_spin_μB": 4, "structure": "One Mn lies in the sheet's middle plane, in line with a site of Se along the normal, with 2 Se at 2.39 Å and 6 In at 3.00 Å.", "largest_moments_μB": ["Mn 4.02", "Se 0.07", "Se 0.07"], "Bader_charges_e": ["Mn +0.64"], "one_electron_levels_in_the_gap_eV": {"HSE06": ["0.11: up, filled, 51% on Se, 37% on In, 12% on Mn", "1.24: down, filled, 48% on In, 28% on Mn, 24% on Se"], "r²SCAN+rVV10 with spin–orbit coupling": ["0.20: filled", "1.10: filled", "1.62: empty", "1.70: empty"]}, "charge_correction_eV": 0.69, "nearest_atoms": ["Mn 0.00 0.00 -0.02", "Se 0.00 0.00 2.37", "Se 0.01 0.00 -2.41", "In -2.29 1.32 1.39", "In -2.29 1.33 -1.43", "In 0.01 -2.65 1.39", "In 2.30 1.32 1.39", "In 0.01 -2.65 -1.43", "In 2.30 1.32 -1.43"], "next_states_found": [{"higher_by_eV": {"HSE06": 0.02}, "net_spin_μB": 4, "structure": "One Mn lies in the sheet's middle plane, in a hollow, with 2 Se at 2.54 Å and 6 In at 2.63 (×2) and 3.22 (×4) Å."}, {"higher_by_eV": {"HSE06": 0.59}, "net_spin_μB": 6, "structure": "One Mn lies 0.12 Å from the sheet's middle plane, in line with a site of Se along the normal, with 2 Se at 2.48 and 2.55 Å and 6 In at 2.79, 2.99 (×2), 3.00 (×2) and 3.20 Å. Of the host's atoms, these have drawn apart: In–Se from 2.65 to 3.10 Å."}]}, {"charge": 0, "method": "HSE06", "net_spin_μB": 5, "structure": "One Mn lies in the sheet's middle plane, in a hollow, with 2 Se at 2.55 Å and 6 In at 2.71 (×2) and 3.20 (×4) Å. Of the host's atoms, these have drawn apart: In–In from 2.80 to 3.32 Å. The sheet bends by 0.2 Å across the cell.", "largest_moments_μB": ["Mn 4.35", "In 0.07", "In 0.07", "Se 0.05", "Se 0.05"], "Bader_charges_e": ["Mn +0.80"], "one_electron_levels_in_the_gap_eV": {"HSE06": ["0.20: up, filled, 58% on Se, 32% on In, 10% on Mn", "1.56: up, filled, 45% on In, 45% on Se, 10% on Mn", "0.87: down, filled, 41% on Se, 36% on In, 23% on Mn"], "r²SCAN+rVV10 with spin–orbit coupling": ["0.66: filled", "1.35: filled", "1.57: filled"]}, "nearest_atoms": ["Mn 0.00 0.00 0.00", "Se 0.08 0.72 -2.45", "Se -0.08 0.73 2.45", "In 0.46 -2.13 1.60", "In -0.46 -2.14 -1.59", "In 2.14 1.84 1.48", "In -2.14 1.84 -1.48", "In -2.19 1.90 1.35", "In 2.19 1.90 -1.35"], "next_states_found": [{"higher_by_eV": {"HSE06": 0.01}, "net_spin_μB": 3, "structure": "One Mn lies 0.25 Å from the sheet's middle plane, in line with a site of Se along the normal, with 2 Se at 2.38 and 2.50 Å and 6 In at 2.72, 2.88 (×2), 3.04 (×2) and 3.20 Å."}, {"higher_by_eV": {"HSE06": 0.04}, "net_spin_μB": 3, "structure": "One Mn lies in the sheet's middle plane, in line with a site of Se along the normal, with 2 Se at 2.39 Å and 6 In at 3.00 Å. Its moments are opposed (a broken-symmetry state), so this isn't a true gap between multiplets."}]}, {"charge": -1, "method": "HSE06", "net_spin_μB": 4, "structure": "One Mn lies in the sheet's middle plane, with 2 Se at 2.46 Å and 6 In at 2.81, 2.83, 3.06 (×2) and 3.11 (×2) Å. The sheet bends by 0.2 Å across the cell.", "largest_moments_μB": ["Mn 4.07"], "Bader_charges_e": ["Mn +0.67"], "one_electron_levels_in_the_gap_eV": {"HSE06": ["0.03: up, filled, 66% on Se, 34% on In", "0.49: up, filled, 51% on Se, 35% on In, 14% on Mn", "1.70: up, filled, 47% on In, 47% on Se, 6% on Mn", "0.03: down, filled, 66% on Se, 34% on In", "1.32: down, filled, 44% on Se, 43% on In, 13% on Mn", "1.92: down, filled, 48% on In, 27% on Mn, 24% on Se"], "r²SCAN+rVV10 with spin–orbit coupling": ["0.02 (×2): filled", "0.71: filled", "1.25: filled", "1.67: filled", "1.74: filled"]}, "charge_correction_eV": 0.66, "nearest_atoms": ["Mn 0.00 0.00 0.01", "Se 0.10 0.47 -2.41", "Se -0.10 0.49 2.43", "In 0.52 -2.34 1.47", "In -0.49 -2.38 -1.45", "In -2.18 1.58 -1.45", "In 2.18 1.59 1.46", "In 2.25 1.67 -1.34", "In -2.25 1.68 1.35"], "next_states_found": [{"higher_by_eV": {"HSE06": 0.18}, "net_spin_μB": 6, "structure": "One Mn lies 0.27 Å from the sheet's middle plane, with 1 Se at 2.45 Å and 6 In at 2.65, 2.75, 2.91, 2.96, 3.13 and 3.20 Å. Of the host's atoms, these have drawn apart: In–In from 2.80 to 3.56 Å and In–Se from 2.65 to 3.23 Å. The sheet bends by 0.2 Å across the cell."}, {"higher_by_eV": {"HSE06": 0.2}, "net_spin_μB": 6, "structure": "One Mn lies 0.25 Å from the sheet's middle plane, in a hollow, with 2 Se at 2.59 and 2.61 Å and 5 In at 2.65, 2.82, 3.06, 3.09 and 3.36 Å. Of the host's atoms, these have drawn apart: In–Se from 2.65 to 3.16 Å and In–Se from 2.65 to 3.20 Å. The sheet bends by 0.2 Å across the cell."}]}], "lowest_neutral_shapes_of_the_search": [{"method": "r²SCAN+rVV10, roughly, in the small cell", "above_the_lowest_eV": 0.0, "net_spin_μB": 3, "structure": "One Mn lies 0.07 Å from the sheet's middle plane, in line with a site of Se along the normal, with 2 Se at 2.39 and 2.43 Å and 6 In at 2.83, 2.88, 2.91 (×2), 2.92 and 3.03 Å."}, {"method": "r²SCAN+rVV10, roughly, in the small cell", "above_the_lowest_eV": 0.08, "net_spin_μB": 3, "structure": "One Mn lies in the sheet's middle plane, in line with a site of Se along the normal, with 6 In at 2.70 Å."}, {"method": "r²SCAN+rVV10, roughly, in the small cell", "above_the_lowest_eV": 0.14, "net_spin_μB": 3, "structure": "One Mn lies 0.38 Å from the sheet's middle plane, in a hollow, with 1 Se at 2.55 Å and 6 In at 2.60 (×2), 2.70 (×2), 2.90 and 3.20 Å. Of the host's atoms, these have drawn apart: In–In from 2.78 to 3.27 Å and In–In from 2.78 to 3.31 Å."}, {"method": "r²SCAN+rVV10, roughly, in the small cell", "above_the_lowest_eV": 0.17, "net_spin_μB": 3, "structure": "One Mn lies in the sheet's middle plane, in a hollow, with 2 Se at 2.50 Å and 6 In at 2.62 (×2), 3.06, 3.08, 3.14 and 3.16 Å."}], "the_same_neutral_atoms_as_another_defect": {"lower_by_eV": {"HSE06": 2.14, "r²SCAN+rVV10": 1.52}, "method": "HSE06", "net_spin_μB": 5, "structure": "One In lies 2.12 Å beyond the sheet's outer plane of atoms, in line with a site of In along the normal, with 3 Se at 3.12 Å and 1 Mn at 3.33 Å. One Mn lies on a site of In, with 3 Se at 2.59 Å and 2 In at 2.74 and 3.33 Å."}, "run_times": ["r²SCAN+rVV10 single point in our DFT code (36 atoms): 12 s on 4 vCPUs (AMD EPYC).", "r²SCAN+rVV10 rough relaxations of the search, up to eight in turn, in our DFT code, 22 runs (37 atoms): 96 to 1,529 s each on 4 vCPUs (AMD EPYC 9755).", "relaxations with a learned potential, and not DFT (37 atoms): 8 s on one shared H100.", "r²SCAN+rVV10 single point in our DFT code, 6 runs (144 to 145 atoms): 79 to 559 s each on 16 vCPUs (AMD EPYC, AMD EPYC 9755).", "r²SCAN+rVV10 relaxation in our DFT code, 16 runs (145 atoms): 413 to 1,702 s each on 16 vCPUs (AMD EPYC 9755, Intel Xeon 6975P-C, Intel Xeon Platinum 8488C).", "r²SCAN+rVV10 relaxation in our DFT code, in which at least one calculation stopped for want of memory, 3 runs (145 atoms): 984 to 1,282 s each on 16 vCPUs (AMD EPYC 9755).", "r²SCAN+rVV10 relaxation in our DFT code, 3 runs (145 atoms): 27 to 36 s each on one H100.", "HSE06 single point in our DFT code (144 atoms): 15 s on one H200.", "HSE06 relaxation in our DFT code, 22 runs (145 atoms): 24 to 60 s each on one H100.", "r²SCAN+rVV10 search for a lower electronic state in our DFT code, 6 runs (145 atoms): 1,025 to 2,035 s each on 16 vCPUs (AMD EPYC 9755).", "HSE06 search for a lower electronic state in our DFT code, 7 runs (145 atoms): 65 to 94 s each on one H100.", "screened hybrid single point in our DFT code (144 atoms): 53 s on one H200.", "screened hybrid single point with a search for a lower electronic state in our DFT code, 4 runs (145 atoms): 179 to 222 s each on one H100.", "rev-vdW-DF2 single point in our DFT code (144 atoms): 48 s on 16 vCPUs (AMD EPYC).", "rev-vdW-DF2 relaxation with a search for a lower electronic state in our DFT code, 4 runs (145 atoms): 690 to 1,307 s each on 16 vCPUs (AMD EPYC 9755).", "r²SCAN+rVV10 spin–orbit single point in our DFT code (144 atoms): 18 s on one H200.", "r²SCAN+rVV10 spin–orbit single point with a search for a lower electronic state in our DFT code, 4 runs (145 atoms): 53 to 92 s each on one H100."]}